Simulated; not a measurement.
{"formula": "BaPd2As2", "space_group": "I4/mmm", "property": "relaxed structure and ground state", "method": {"name": "r²SCANh", "program": "dft", "in_general": "The crystal is relaxed with density functional theory in a plane-wave PAW code, using r²SCANh, a hybrid of r²SCAN with a tenth of exact exchange, with spin. DFT starts from a learned potential's guess (PET-MAD or PET-OMat) where that lies near the starting structure, and from the starting structure too where the guess goes far. A few collinear magnetic orders are tried wherever a moment survives, and the relaxation keeps the starting symmetry unless such an order lowers it. All this is at 0 K, for perfectly ordered crystals, without zero-point energy, spin–orbit coupling, a Hubbard U or long-range dispersion forces. Here r²SCAN relaxes each crystal first and searches its magnetic orders. r²SCANh then relaxes it again on a coarser k-mesh, and its energy is corrected to the usual mesh by the change that r²SCAN shows between the two. That leaves an error of about 2 meV per atom in an insulator, and up to 20 in a metal. Where both functionals give a crystal no moments and a gap of over 0.15 eV, and r²SCAN shows that the coarser mesh displaces its structure, that is corrected in the same way."}, "notes": ["r²SCANh began from r²SCAN's result, and ran on a coarser k-mesh. Its energy is corrected to the usual mesh by the change that r²SCAN shows between the two, which in a metal leaves it uncertain by 5 to 20 meV per atom."], "structure": {"cell": {"a": 4.497, "c": 10.381}, "sites": [["Ba", "2a", 0, 0, 0], ["Pd", "4d", 0, 0.5, 0.25], ["As", "4e", 0, 0, 0.373]], "relaxed_in": "r²SCANh", "starting_structure": "a calculated one from the Materials Project", "before_relaxation": {"space_group": "I4/mmm", "cell": {"a": 4.531, "c": 10.696}, "sites": [["Ba", "2a", 0, 0, 0], ["Pd", "4d", 0, 0.5, 0.25], ["As", "4e", 0, 0, 0.3681]]}}, "values": {"volume_Å3_per_atom": 20.99, "density_g_per_cm3": 7.91, "formation_energy_eV_per_atom": -0.861, "band_gap_eV": 0.0, "magnetic_order": "none"}, "notes_on_the_results": {"notes": ["Relaxed BaPd₂As₂: space group I4/mmm, 5 atoms in the primitive cell, 20.99 Å³ per atom, 7.91 g/cm³", "Neighbours: Ba has 8 Pd at 3.43 Å and 8 As at 3.44 Å [2 more As at 3.87 Å]. Pd has 4 As at 2.59 Å, 4 Pd at 3.18 Å and 4 Ba at 3.43 Å [PdAs₄ tetrahedron, angles 104 to 121°]. As has 4 Pd at 2.59 Å, 1 As at 2.64 Å and 4 Ba at 3.44 Å.", "Formation energy: −0.861 eV per atom, from bcc Ba (space group Im-3m), fcc Pd (space group Fm-3m, ferromagnetic in the lowest state that our search found in r²SCANh, unlike the real metal) and grey As (space group R-3m).", "Magnetism: no moments. No lower state with moments came from a search in r²SCAN, or from a start with high spins in r²SCANh.", "r²SCAN had relaxed the crystal to 21.28 Å³ per atom.", "Band gap (r²SCANh): none, so it is a metal."]}, "run_times": {"this_calculation": ["The learned potential PET-MAD, first guess at the structure, which DFT may not use (5 atoms): 16 s on 4 vCPUs (Intel Xeon).", "r²SCAN single point, 7 runs (5 atoms): from 5 s (288 k-points, spin-polarised, light settings) to 16 s (864 k-points) on 4 vCPUs, summing to 63 s.", "r²SCAN relaxation, 2 runs (5 atoms): 12 s (400 k-points, 5 steps) and 17 s (864 k-points, 4 steps) on 4 vCPUs (AMD EPYC).", "r²SCANh single point, 3 runs (5 atoms, 147 k-points): from 90 s (spin-polarised) to 13 min on 16 vCPUs (AMD EPYC), summing to 17 min.", "r²SCANh relaxation (5 atoms, 147 k-points, 10 steps): 55 min on 16 vCPUs (Intel Xeon).", "Together these used 19 vCPU-hours."]}}